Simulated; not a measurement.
{"formula": "YOF", "space_group": "Pnma", "property": "point defect", "of": {"defect": "F vacancy"}, "method": {"name": "r²SCAN supercell at one k-point, searched from several starting structures in PBEsol, relaxed in VASP, given its energies by single points in our DFT code, corrected for its size, and set against HSE06's band edges", "program": "VASP 6.6.1 for the supercells' structures, with our DFT code for their energies, our DFT code for the band edges and the permittivity, and pydefect 0.10.1 for the correction", "known_error": "Seven anion vacancies' levels were 0.6 eV from measured ones on average; formation energies were 0.5 eV off for Schottky and Frenkel pairs, nearly all in halides, and a like calculation of neutral oxygen vacancies was 0.8 eV off. All those tests but the oxygen vacancies' had VASP's energies for the supercells, and not our DFT code's. The cells weren't relaxed again in our DFT code, which would usually change the energies only slightly. A capture's relaxation and emission peak are more sensitive to that."}, "notes": ["Charges from +1 to −3 were calculated, in a supercell of 96 atoms whose images lie 11.0 Å apart. There, at one mean-value k-point, away from Γ, VASP relaxed twelve defect structures with PBEsol, and then, with r²SCAN, the best at each charge that the defect held. A relaxation stops, often at its first step in the second functional, once it is predicted to gain under 4 meV more in the first or 8 meV in the second, and that gain is counted. One that runs out of steps may have up to 50 meV left. The size correction (after Kumagai and Oba) uses a static permittivity of 8.4 to 13.8 by axis.", "The remaining notes are on the crystal's structure and ground state.", "The gap in r²SCAN is typically 20 to 30% too narrow, by our tests."], "caution": "Some of these results are doubtful; see the notes after them.", "values": {"host_band_gap_eV": 6.66, "stable_charges": [1, 0, -1], "further_charges_may_be_stable": true, "transition_levels": [{"charges": "+1/0", "above_valence_band_eV": 4.41, "below_conduction_band_eV": 2.24}, {"charges": "0/-1", "above_valence_band_eV": 5.25, "below_conduction_band_eV": 1.41}], "formation_energy_with_fermi_level_at_valence_band_top_eV": {"+1": -3.69, "0": 0.73, "-1": 5.97}, "formation_energy_with_fermi_level_in_mid_gap_eV": -0.36, "growth_for_these_energies": {"favours_the_defect": "most", "chemical_potentials_from_elements_at_0_K_eV": {"F": -6.12}, "in_equilibrium_with": ["elemental Y", "solid Y₂O₃ from the Materials Project"]}, "opposite_growth": {"chemical_potentials_from_elements_at_0_K_eV": {"F": -3.36}, "in_equilibrium_with": ["O₂ gas at 1000 K and 1 bar", "solid Y₃O₂F₅ (structure by analogy)"], "adds_to_formation_energy_eV": 2.76}, "unpaired_electrons": {"+1": 0, "0": 1, "-1": 0}, "capture_of_a_carrier": {"charge_before": 0, "captures": "hole", "zero_phonon_line_eV": 4.41, "relaxation_energy_eV": null, "mean_phonon_energy_meV": null, "huang_rhys_factor": null, "classical_barrier_to_nonradiative_capture_eV": null, "emission_peak_if_radiative_eV": null, "emission_width_at_300_K_eV": null}}, "structure": {"cell": {"a": 10.961, "b": 3.697, "c": 4.064}, "sites": [["Y", "4c", 0.1014, 0.25, 0.2467], ["O", "4c", 0.0165, 0.25, 0.7449], ["F", "4c", 0.2736, 0.25, 0.5884]], "relaxed_in": "r²SCAN", "starting_structure": "a calculated one from the Alexandria database"}, "ground_state": {"method": "r²SCAN", "program": "our DFT code", "energy_above_hull_meV_per_atom": 19, "magnetic_order": "none"}, "notes_on_the_results": {"notes": ["Aligned by the mean electrostatic potential, HSE06's valence-band top lies 0.73 eV below r²SCAN's, and its conduction-band bottom 0.32 eV above r²SCAN's, whose gap is 5.61 eV with the supercell's settings. Unless it is said below, a deep level stays put while those edges move, so its depth changes by that edge's shift.", "The formation energies and levels are from single points in our DFT code with r²SCAN, at the same k-point, on the structures that VASP relaxed: the perfect cell's and the defect's at charges of +1, 0, −1, −2 and −3. The elements' energies are our DFT code's too, as the chemical potentials are. The structures, the spins, the orbitals that decide which states count and the relaxation that follows a capture are VASP's. So are r²SCAN's own gap and band edges above, and the energy by which the perfect crystal traps a carrier, which therefore compares only roughly with the energies here.", "At a charge of +1, its 3 nearest Y (at first 2.34 to 2.39 Å away) move about 0.1 Å outwards, its nearest O (at first 2.75 Å away) moves about 0.25 Å inwards, and its 4 nearest F (at first 2.80 Å away) move about 0.25 Å inwards. At a charge of 0, with one unpaired electron and 71% of the atoms' spin on three Y, its 3 nearest Y (at first 2.34 to 2.39 Å away) move by under 0.05 Å on average, its nearest O (at first 2.75 Å away) moves about 0.05 Å inwards, and its 4 nearest F (at first 2.80 Å away) move by under 0.05 Å on average. At a charge of −1, its 3 nearest Y (at first 2.34 to 2.39 Å away) move about 0.05 Å inwards, its nearest O (at first 2.75 Å away) moves about 0.05 Å outwards, and its 4 nearest F (at first 2.80 Å away) move about 0.15 Å outwards. At a charge of −2, with one unpaired electron and 62% of the atoms' spin on five Y, its 3 nearest Y (at first 2.34 to 2.39 Å away) move about 0.1 Å inwards, its nearest O (at first 2.75 Å away) moves about 0.05 Å outwards, and its 4 nearest F (at first 2.80 Å away) move about 0.2 Å outwards. At a charge of −3, with two unpaired electrons and 45% of the atoms' spin on three Y, its 3 nearest Y (at first 2.34 to 2.39 Å away) move about 0.15 Å inwards, its nearest O (at first 2.75 Å away) moves about 0.05 Å outwards, and its 4 nearest F (at first 2.80 Å away) move by 0.1 to 0.5 Å outwards.", "At a charge of 0 the defect can capture a hole from the valence-band top, which frees 4.41 eV. The energy that the atoms then give to phonons is too sensitive to the small forces that were left on the initial structure, so it isn't given, and nor is what follows from it. Any error in HSE06's gap passes into these energies. The hole is taken from its band's edge, though by this method it first traps itself in this crystal, by 0.75 eV, which would lower the zero-phonon line by as much.", "At a charge of −2 or −3 the defect has more electrons than its kind usually holds. The extra electrons may be trapped on the host's atoms beside it, and no run shows whether they would be lower if trapped far away.", "A charge more negative than −1 would be unusual for this defect, and isn't counted. With the Fermi level at the conduction-band bottom, O on F's site and a distant vacancy of O together may cost less, so there this vacancy may turn into such a pair. Whether a charge more negative than −1 is stable isn't known, since that turns on an energy that this method can't give.", "These numbers aren't settled, and are only for information. With the Fermi level at the valence-band top, the formation energy came out at 12.26 eV at a charge of −2 and 18.62 eV at −3. Counted from the valence-band top, the runs put the level (−1/−2) at 6.29 eV and the level (−2/−3) at 6.36 eV.", "F₂ and O₂ are taken as no richer than at 1000 K and 1 bar, and all else is at 0 K. With the Fermi level less than 3.69 eV above the valence-band top, or less than 0.68 eV below the conduction-band bottom, its energy is below zero, so it would form until it had pushed the Fermi level back.", "Each charge's spin was chosen at a k-point that splits degenerate levels, and in PBEsol unless another came close there, so a higher one may be the true one. HSE06 often makes so wide a gap too narrow, by a few tenths of an eV or, in the widest, by over 2 eV, so levels may lie further from one edge or both than is given, and one just inside the true gap may be missed. The edges' error also passes into the formation energies of charged states, and of those with a shallow or localised carrier.", "The remaining notes are on the crystal's structure and ground state.", "The crystal lies 19 meV per atom above another structure of this formula, a measured one (COD 2106385) in space group R-3m."]}, "run_times": {"this_property": ["Our DFT code, r²SCAN single point (12 atoms, 60 k-points): 7 s on 4 vCPUs (AMD EPYC).", "Our DFT code, HSE06 single point (12 atoms, 36 k-points): 25 s on 16 vCPUs (AMD EPYC).", "Our DFT code, r²SCAN single point with band energies (12 atoms, 120 k-points, bands at 4 k-points): 13 s on 4 vCPUs (AMD EPYC).", "Our DFT code, r²SCAN DFPT Γ-point phonons, permittivity and Born charges with their ground state (12 atoms, 60 k-points, further k-points of its own for the field's response): 19 s on 16 vCPUs (AMD EPYC).", "pydefect, finite-size charge corrections, 15 runs: 2 to 3 s each on 4 vCPUs, summing to 32 s.", "Our DFT code, r²SCAN single point, 6 runs (1 k-point): from 34 s (96 atoms) to 1.9 min (95 atoms, spin-polarised, charged cell) on 4 vCPUs (Intel Xeon), summing to 7.5 min.", "Its runs, timed or not, include those on the perfect crystal, and any on an element, but not those behind its hull of competing phases."]}}